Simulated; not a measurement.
{"formula": "LaMnPt2", "space_group": "R-3m", "property": "relaxed structure and formation energy", "method": {"name": "r²SCAN", "program": "our DFT code", "known_error": "On magnetic metals in our tests, it missed measured formation enthalpies by 0.08 eV per atom and volumes by 2% on average. Its competing phases and elements may have used any of our builds. Put on one zero, their energies agreed within 0.13 meV per atom in nine of ten, but about one magnetic run in fifty ended in another state."}, "notes": ["A learned potential took the relaxation's first steps, and DFT finished it. No distortion of lower symmetry was looked for, except any that an order of spins or orbitals brings, so the crystal may be unstable against one.", "The values with spin–orbit coupling rest on a further run, with no atom moved and the spins started along c. All the others leave it out. In our tests on six compounds, our DFT code and VASP differed by 0.01 eV per atom on average in the coupling's effect on the formation energy.", "The hull is built from a list of measured and predicted phases of these elements, in the same method. Most of those were relaxed by a learned potential and then loosely by DFT, which in a few left the potential's cell as it was.", "In our tests the cohesive energies of 22 transition metals missed by 0.4 eV per atom on average, and a compound carries its elements' errors in proportion.", "The states at the Fermi level are averaged over about 0.1 eV.", "The formation energy is relative to double hcp La, antiferromagnetic δ-Mn (lower in r²SCAN than its usual form) and fcc Pt.", "Our list of phases has no other structure of this formula, so none was compared.", "r²SCAN can give a metal moments that are too large, or that the real one lacks, and can choose the wrong order."], "caution": "Some of these results are doubtful; see the notes after them.", "values": {"formation_energy_eV_per_atom": -0.978, "energy_above_hull_meV_per_atom": 39, "cohesive_energy_eV_per_atom": 5.61, "band_gap_eV": 0.0, "states_at_fermi_level_per_eV_per_atom": 0.36, "unenhanced_sommerfeld_coefficient_mJ_per_K2_per_mol_of_atoms": 0.85, "density_g_per_cm3": 11.44, "volume_Å3_per_atom": 21.19, "magnetic_order": "antiferromagnetic", "kind_of_order_is_decided_in_this_method": true, "net_moment_μB_per_formula_unit": 0.0, "formation_energy_with_spin_orbit_eV_per_atom": -0.943, "band_gap_with_spin_orbit_eV": 0.0, "states_at_fermi_level_with_spin_orbit_per_eV_per_atom": 0.39, "dimensions_of_bonding": 3, "is_polar": false, "nearest_neighbours_Å": {"Mn–Pt": 2.63, "La–Pt": 3.15}, "neighbours": {"La": "8 Pt (6 at 3.15 and 2 at 3.18 Å) and 6 Mn at 3.58 Å", "Mn": "6 Pt at 2.63 Å and 6 La at 3.58 Å [distorted icosahedron]", "Pt": "3 Mn at 2.63 Å, 3 Pt at 2.86 Å and 4 La (3 at 3.15 and 1 at 3.18 Å)"}, "lowest_mixture_of_other_formulas": [{"formula": "LaPt", "space_group": "Cmcm", "share_of_atoms": 0.5, "formation_energy_eV_per_atom": -1.273, "structure_is_from": "the Materials Project"}, {"formula": "MnPt", "space_group": "P4/mmm", "share_of_atoms": 0.5, "formation_energy_eV_per_atom": -0.76, "structure_is_from": "the Materials Project"}], "energy_above_that_mixture_meV_per_atom": 39}, "structure": {"cell": {"a": 4.404, "c": 15.14}, "sites": [["La", "3a", 0, 0, 0], ["Mn", "3b", 0, 0, 0.5], ["Pt", "6c", 0, 0, 0.2103]], "relaxed_in": "r²SCAN", "before_relaxation": {"source": "a calculated one from the Alexandria database", "space_group": "R-3m", "cell": {"a": 4.438, "c": 14.916}, "sites": [["La", "3a", 0, 0, 0], ["Mn", "3b", 0, 0, 0.5], ["Pt", "6c", 0, 0, 0.21]]}}, "notes_on_the_results": {"notes": ["In its magnetic order, a distortion strains the crystal by up to 0.3% and shifts atoms by up to 0.01 Å, which is averaged out in the structure that is given."]}, "run_times": {"relaxation_and_ground_state": ["The learned potential PET-OMat, first guess at the structure, which DFT may not use (4 atoms): 16 s on 4 vCPUs (AMD EPYC).", "Our DFT code, r²SCAN single point, 5 runs (spin-polarised): from 6 s (4 atoms, 100 k-points) to 10 s (4 atoms, 784 k-points, light settings) on 4 vCPUs (AMD EPYC), summing to 41 s.", "Our DFT code, r²SCAN single point, 4 runs (8 atoms, spin-polarised): from 8 s (350 k-points, light settings) to 12 s (392 k-points, light settings) on 16 vCPUs, summing to 40 s.", "Our DFT code, r²SCAN relaxation, 3 runs (spin-polarised): from 9 s (4 atoms, 675 k-points, 6 steps) to 23 s (8 atoms, 240 k-points, 5 steps) on 16 vCPUs (AMD EPYC), summing to 55 s.", "Our DFT code, r²SCAN single point with band energies (8 atoms, 576 k-points, bands at 369 k-points, spin-polarised): 23 s on 16 vCPUs (AMD EPYC).", "Our DFT code, r²SCAN single point with density of states (8 atoms, 128 k-points, 1,024-point k-mesh for the density of states, spin-polarised): 10 s on 16 vCPUs (AMD EPYC).", "Our DFT code, r²SCAN+SOC single point with density of states (8 atoms, 128 k-points, 1,024-point k-mesh for the density of states): 50 s on 16 vCPUs (AMD EPYC).", "Together these used 51 vCPU-minutes."]}}